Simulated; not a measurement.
{"formula": "BaCu2Te2", "space_group": "Pnma", "property": "dielectric response", "method": {"name": "r²SCAN perturbation theory for the field, and r²SCAN+rVV10 finite displacements for the vibrations, at 0 K", "program": "dft", "known_error": "In our tests against measurements, in r²SCAN, electronic permittivities over 5, in transition metals' compounds, were typically 16% too high (12 crystals), and static ones under 20 in those compounds were 13% off (10, mostly measured at room temperature)."}, "notes": ["In our tests on crystals that have gaps under 1.5 eV and no Pb or Bi, the electronic permittivity was up to 40% off.", "Our six compounds of Cu had electronic permittivities 15 to 38% too high.", "The indices and the reflectance, at normal incidence, hold well below the gap and above the vibrations, and the polarisability is by Clausius and Mossotti's relation. A single permittivity is a mean over directions, and the single index and the reflectance follow from the mean electronic permittivity. The principal indices are listed lowest first, and the birefringence is their spread.", "Tensors have x along a and y in the plane of a and b, and a Born tensor is that of the atom at its site's listed position, with a row for each direction of the field. An element's sites are numbered in the structure's order.", "The listed frequencies are harmonic, at Γ and transverse, with each degenerate set given once. Stability away from Γ wasn't calculated.", "The values leave out spin–orbit coupling.", "The remaining notes are on the crystal's structure and ground state.", "r²SCAN+rVV10 puts Cu's and Ag's filled d levels too high, so such a compound's gap is typically 0.6 to 1.1 eV too narrow, and can close.", "With spin–orbit coupling a gap in r²SCAN+rVV10 is usually too narrow, so it needn't be nearer the real one than the gap without."], "caution": "Some of these results are doubtful; see the notes after them.", "values": {"static_permittivity": 16.2, "electronic_permittivity": 10.5, "ionic_permittivity": 5.71, "refractive_index": 3.23, "principal_refractive_indices": [3.146, 3.193, 3.356], "birefringence": 0.21, "reflectance_below_the_gap": 0.278, "electronic_polarisability_Å3_per_formula_unit": 23.0, "static_permittivity_tensor": [[16.8, 0, 0], [0, 14.7, 0], [0, 0, 17.0]], "electronic_permittivity_tensor": [[9.9, 0, 0], [0, 10.2, 0], [0, 0, 11.3]], "born_charges_e": [{"site": "Ba", "mean": 2.98, "tensor": [[2.87, 0, 0.43], [0, 2.68, 0], [-0.34, 0, 3.4]]}, {"site": "Cu1", "mean": 0.85, "tensor": [[0.57, 0, -0.06], [0, 0.81, 0], [-0.14, 0, 1.16]]}, {"site": "Cu2", "mean": 0.84, "tensor": [[0.84, 0, -0.13], [0, 1.0, 0], [-0.16, 0, 0.69]]}, {"site": "Te1", "mean": -2.36, "tensor": [[-2.3, 0, -0.03], [0, -2.01, 0], [-0.23, 0, -2.77]]}, {"site": "Te2", "mean": -2.32, "tensor": [[-1.98, 0, -0.14], [0, -2.48, 0], [-0.37, 0, -2.49]]}], "infrared_active_frequencies_cm-1": [49, 55, 60, 60, 66, 83, 88, 88, 89, 97, 97, 111, 115, 121, 125, 127, 133, 147, 149, 162, 163, 167], "permittivity_that_each_adds": [0.02, 0.42, 0.0, 0.11, 0.01, 0.03, 1.03, 0.33, 0.62, 0.35, 0.3, 0.11, 0.15, 0.69, 0.12, 0.02, 0.68, 0.15, 0.2, 0.01, 0.18, 0.2], "other_optical_frequencies_cm-1": [24, 36, 43, 45, 49, 49, 50, 56, 59, 65, 69, 79, 80, 81, 83, 86, 90, 92, 98, 105, 112, 119, 124, 128, 133, 135, 135, 141, 151, 162, 167, 167, 172, 172, 172], "highest_polar_longitudinal_frequency_cm-1": 173}, "structure": {"cell": {"a": 10.025, "b": 4.42, "c": 11.434}, "sites": [["Ba", "4c", 0.242, 0.25, 0.1772], ["Cu", "4c", 0.0542, 0.25, 0.887], ["Cu", "4c", 0.0749, 0.25, 0.4558], ["Te", "4c", 0.3401, 0.25, 0.4613], ["Te", "4c", 0.4765, 0.25, 0.8307]], "relaxed_in": "r²SCAN+rVV10", "starting_structure": "a calculated one from the Materials Project"}, "ground_state": {"method": "r²SCAN+rVV10", "program": "dft", "energy_above_hull_meV_per_atom": 16, "magnetic_order": "none"}, "notes_on_the_results": {"notes": ["The least direct gap is only 0.74 eV in r²SCAN+rVV10, whose gaps are usually too narrow, so the electronic permittivity and the figures that grow with it may be too large. In our tests r²SCAN's ε∞ was 7% above measurement in GaAs, but 29% in Cu₂O, whose band edge has d states.", "Of the 5.71 that the ions add to the mean permittivity, 1.03 comes from the vibration at 88 cm⁻¹ (kinetic energy 42% Ba, 35% Cu and 23% Te), 0.69 from that at 121 cm⁻¹ (53% Te and 44% Cu) and 0.68 from that at 133 cm⁻¹ (50% Te, 27% Ba and 23% Cu). The lowest vibration that adds 0.1 or more is at 55 cm⁻¹ (49% Cu and 47% Te), and adds 0.42. The polar vibrations' mean frequency, weighted by what each adds and taken over inverse squares, is 94 cm⁻¹.", "The lowest optical vibration's kinetic energy is 46% Te, 41% Cu and 13% Ba, and the highest one's 55% Cu and 43% Te.", "The structure's symmetry forbids piezoelectricity.", "The remaining notes are on the crystal's structure and ground state.", "Learned potentials relaxed some other structures of this formula and put them higher, and DFT didn't calculate them, so one may still be lower.", "The ground state's band edges weren't searched for again with spin–orbit coupling, so its gap with that may be too wide."]}, "run_times": {"this_property": ["r²SCAN+rVV10 finite-difference Γ-point phonons with their ground state (20 atoms, 84 k-points): 7.8 min on 16 vCPUs (Intel Xeon).", "r²SCAN DFPT permittivity and Born charges with their ground state (20 atoms, 84 k-points, 360-point k-mesh for the density and further k-points of its own for the field's response): 7.4 min on 16 vCPUs (AMD EPYC).", "Together these used 4.0 vCPU-hours."]}}